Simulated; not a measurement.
{"formula": "Li6Rh2O7", "space_group": "P-1", "property": "effective masses", "method": {"name": "r²SCAN without spin–orbit coupling or phonons, as the bare bands' conductivity masses, averaged over each edge's carriers at 300 K", "program": "The DFT code and BoltzTraP2 26.3.1"}, "notes": ["A carrier's mass is the harmonic mean over directions.", "The distance to the next band is the least at one k-point, among the states within 0.1 eV of the edge.", "A density-of-states mass is that of one band with both spins which would hold as many carriers.", "The moments are held in their order, which a real crystal may have lost at 300 K. Another order, even of nearly the same energy, can halve or double a heavy mass.", "Values are capped at 50 mₑ. A heavier mass is only rough, and the interpolation's noise can make it far too light.", "Coordinates of k are in the reciprocal axes of the conventional cell.", "The remaining notes are on the crystal's structure and ground state.", "r²SCAN can choose the wrong magnetic order, or give one to a crystal that really has none."], "caution": "Some of these results are doubtful; see the notes after them.", "values": {"electron_mass_mₑ": 6.1, "electron_masses_by_direction_mₑ": {"at 6° from the normal to the bc plane": 2.5, "at 8° from b": 12, "at 6° from the normal to the ab plane": "over 50"}, "electron_density_of_states_mass_mₑ": 7.7, "effective_density_of_conduction_states_at_300_K_per_cm3": 5.4e+20, "conduction_bottom_at": "Γ", "distance_to_the_next_conduction_band_of_its_spin_eV": 0.06, "distance_to_the_conduction_bottom_of_the_other_spin_eV": 1.44, "hole_mass_mₑ": 2.8, "hole_masses_by_direction_mₑ": {"at 14° from the normal to the bc plane": 1.9, "at 13° from the normal to the ab plane": 2.6, "at 17° from b": 5.2}, "hole_density_of_states_mass_mₑ": 2.1, "effective_density_of_valence_states_at_300_K_per_cm3": 7.4e+19, "valence_top_at": "zone-boundary point k = (0, 0, 0.5)", "distance_to_the_next_valence_band_of_its_spin_eV": 0.25, "distance_to_the_valence_top_of_the_other_spin_eV": 0.25}, "structure": {"cell": {"a": 5.02, "b": 5.113, "c": 5.857, "alpha": 73.42, "beta": 88.79, "gamma": 76.95}, "sites": [["Li", "2i", 0.1434, 0.2928, 0.1755], ["Li", "2i", 0.1463, 0.3109, 0.6759], ["Li", "2i", 0.4172, 0.7272, 0.5586], ["Rh", "2i", 0.3597, 0.7615, 0.0645], ["O", "1a", 0, 0, 0], ["O", "2i", 0.2369, 0.5319, 0.3649], ["O", "2i", 0.2732, 0.5076, 0.8791], ["O", "2i", 0.4951, -0.0034, 0.2385]], "relaxed_in": "r²SCAN", "starting_structure": "a calculated one from the Open Quantum Materials Database"}, "ground_state": {"method": "r²SCAN", "program": "dft", "energy_above_hull_meV_per_atom": 23, "magnetic_order": "ferromagnetic", "kind_of_order_is_decided_in_this_method": false}, "notes_on_the_results": {"notes": ["The conduction band comes within 0.02 eV of its bottom at the zone-boundary point k = (0, 0, 0.5) too.", "Electrons, whose edge lies at Γ: 2.55 mₑ at 6° from the normal to the bc plane, 12.3 at 8° from b and 50 at 6° from the normal to the ab plane, with a harmonic mean of 6.07. Their band comes within 0.02 eV of that edge at the zone-boundary point k = (0, 0, 0.5), where the gap counts as direct. Their density-of-states mass, that of one band with both spins which would hold as many carriers as all their valleys do, is 7.72 mₑ. At the edge's own wavevector, the next band of its spin lies 0.16 eV higher. Among the states within 0.1 eV of the edge, that vertical distance falls to about 0.06 eV. The other spin's edge lies about 1.44 eV higher.", "HSE06 puts the conduction bottom near k = (0.25, 0.5, 0.5), so the electrons' masses may differ from these.", "The gap of these bands, 0.13 eV, is well under HSE06's, 1.30, but HSE06 can overstate the gaps of such compounds, so either may be the nearer.", "The real crystal may be a metal, without these band edges.", "The remaining notes are on the crystal's structure and ground state.", "The magnetic order is undecided, since the lowest states are too close to rank with confidence.", "Without a U, the gap in r²SCAN of a compound with moments on an open d shell can be several times too narrow.", "The ground state leaves out spin–orbit coupling, which is strong on Rh, and can change or remove the moments, and with them the order and any gap."], "on_the_method": {"known_error": "We have no test on magnets or on bands as narrow as its electrons', whose masses depend strongly on the functional, and whose real carriers often hop as small polarons."}}, "run_times": {"this_property": ["r²SCAN single point with band energies, 5 runs (15 atoms, 320 k-points, spin-polarised): from 9 s (bands at 160 k-points) to 41 s (bands at 301 k-points) on 16 vCPUs, summing to 2.4 min.", "BoltzTraP2, band interpolation and Boltzmann transport (15 atoms, 7 bands, 625 irreducible k-points): 18 s on 4 vCPUs (AMD EPYC).", "Together these used 40 vCPU-minutes."]}}